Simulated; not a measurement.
{"formula": "K2LiAl3F12", "space_group": "R-3m", "property": "refractive index and optical absorption", "method": {"name": "r²SCAN by independent particles, moved to HSE06's gap, without excitons, local fields, phonons or spin–orbit coupling", "program": "dft", "known_error": "In our tests on 54 crystals with direct gaps over 1.2 eV, it missed the refractive index measured below the gap by 3% on average, while Abbe numbers were about a quarter too high, and absorption near the edge was often only half the measured."}, "notes": ["The onsets rest on HSE06's gap, which is too narrow in such halides, and leave out excitons, which lower a real edge and so take back part of that error. In our tests on five, that gap lay from 1.5 eV under the measured edge of absorption to 0.3 above it.", "The remaining notes are on the crystal's structure and ground state.", "The gap of a halide in r²SCAN is typically 25 to 35% too narrow, by our tests."], "structure": {"cell": {"a": 6.922, "c": 16.924}, "sites": [["K", "6c", 0, 0, 0.3629], ["Li", "3a", 0, 0, 0], ["Al", "9d", 0.5, 0, 0.5], ["F", "18h", 0.1266, 0.8734, 0.1808], ["F", "18h", 0.1437, 0.8563, 0.9357]], "relaxed_in": "r²SCAN", "starting_structure": "a calculated one from the Alexandria database"}, "values": {"refractive_index_at_long_wavelengths": 1.36, "electronic_permittivity": 1.84, "refractive_index_at_589_nm": 1.36, "birefringence_at_long_wavelengths": 0.004, "birefringence_at_589_nm": 0.005, "abbe_number": 130, "onset_of_direct_absorption_at_1_per_μm_eV": 9.26, "onset_above_band_gap_eV": 0.3, "onset_of_direct_absorption_at_10_per_μm_eV": 10.4, "direct_absorption_at_589_nm_per_μm": 0, "efficiency_of_an_ideal_solar_cell_0.5_μm_thick_by_direct_absorption_percent": 0.0}, "ground_state": {"method": "r²SCAN", "program": "dft", "energy_above_hull_meV_per_atom": 22, "magnetic_order": "none"}, "notes_on_the_results": {"notes": ["Every transition is moved up by 1.34 eV, which makes the least direct gap 9.18 eV, as in HSE06. The band gap in HSE06 is 8.97 eV, and without phonons nothing is absorbed between the two.", "The transition across r²SCAN's least direct gap, at Γ, is forbidden or nearly so: its Kane energy 2|p|²/m is under 0.01 eV. The first transition at that point whose mean Kane energy is 1 eV or more lies 0.07 eV higher.", "Some polarisation reaches 1 per μm at 9.25 eV, and at 9.60 eV all of them do, a spread of 0.35 eV. By axis, it is first reached at 9.25 eV across c and 9.60 eV along c.", "Up to 16 eV, the mean ε₂, smoothed by 0.1 eV, has peaks of 0.95 at 12.9 eV and 1.1 at 13.7 eV."]}, "run_times": {"this_property": ["HSE06 single point with band energies (18 atoms, 3×3×3 k-mesh, bands at 4 k-points): 9 s on 16 vCPUs (AMD EPYC).", "r²SCAN single point with independent-particle optics (18 atoms, 4×4×4 k-mesh, 120 bands, k·p interpolation between the k-points): 30 s on 4 vCPUs (AMD EPYC).", "r²SCAN single point with independent-particle optics (18 atoms, 4×4×4 k-mesh, 1 k-point for the optics, 42 empty bands): 15 s on 4 vCPUs (Intel Xeon).", "Together these used 5.4 vCPU-minutes."]}}